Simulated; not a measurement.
{"material": "amorphous Ga₀.₉Al₀.₁O₁.₅ on GaN", "family": "amorphous insulators on GaN and silicon carbide", "design": {"channel": "GaN", "host": "Ga", "guest": "Al", "share": 0.1, "nitrogen": 0}, "what": "one cell of amorphous Ga₀.₉Al₀.₁O₁.₅", "formula": "Al5Ga45O75", "method": "Quenched from the melt with the learned potential PET-MAD, which also gave the vibrations, and relaxed with its cell in r²SCAN (our DFT code). The gap with vibrations is from one snapshot, so its difference from the gap at rest is noisy. A gap is at Γ. It passes over one filled level for every 20 anions, and up to as many empty ones that are spread over fewer than ten atoms. The optical permittivity is from r²SCAN in VASP.", "check_against_measurements": {"summary": "Barriers for holes were compared with 18 photoemission values from three groups, mostly of simple oxides on GaN. A change of insulator within one group's values was 0.63 eV off, against 1.03 eV for predicting no change, but among the metal oxides alone it was hardly better than predicting no change. Barriers for electrons failed the same check (1.6 eV off, no better than no change), and oxynitrides, the interface's own dipole and the other properties are unchecked.", "properties": {"barrier for holes": {"bar": "missed, with an error in a change of 0.63 eV, where 0.5 was allowed and predicting no change gives 1.03", "least_change_taken_as_resolved": "0.65 eV"}}, "failed": {"barrier for electrons": "an error in a change of 1.63 eV, against a bar of 0.50 and 1.60 for predicting no change"}}, "known_limit": "Against 12 measured cases on GaN and SiC, ten of this method's conduction edges were within about 0.8 eV, as often high as low. MgO's was about 3 eV too low, and that of an oxide of Al and Ti 1.5 eV too high. So a change in the barrier for electrons between insulators was no better than predicting none.", "caveats": ["By our own rule, a cell is partly crystallised if its cations' strongest Bragg peak is over half a perfect crystal's. Glassy ones have 0.15 to 0.4 of it, and some lie between.", "The hybrid's gaps of these glasses can miss those of real films by about 2 eV either way. Silica's is 9.9 eV against a measured 8.9 (Afanas'ev and Stesmans, 2000), and MgO's barriers on GaN are 2.3 eV for holes and 0.1 for electrons, against a measured 1.2 and 2.8 (Supardan and colleagues, 2019)."], "quench_ps": 14.4, "partly_crystallised": false, "density_g_cm3": 4.371, "optical_permittivity_zz": 3.059, "gap_ev": {"r2scan": 2.752, "hse06": 3.899, "dielectric_dependent_pbe0": 5.41, "dielectric_dependent_pbe0_with_vibrations": 5.25}, "cations": {"Al": {"anions_around": 4.8, "median_bond_angstrom": 1.86}, "Ga": {"anions_around": 4.267, "median_bond_angstrom": 1.875}}, "largest_force_left_ev_angstrom": 0.031, "structure_from_learned_potential": {"lattice_angstrom": [[11.936, 0.0, 0.0], [0.0, 11.936, 0.0], [0.0, 0.0, 11.936]], "sites_fractional": [["Ga", 0.7452, 0.832, 0.2399], ["O", 0.1148, 0.0654, 0.6483], ["O", 0.0088, 0.4762, 0.8399], ["O", 0.1453, 0.4067, 0.069], ["O", 0.6302, 0.5661, 0.4842], ["O", 0.0865, 0.6699, 0.314], ["O", 0.7363, 0.1226, 0.9611], ["Ga", 0.349, 0.1369, 0.1507], ["O", 0.575, 0.1068, 0.3691], ["O", 0.0324, 0.7, 0.5266], ["O", 0.2351, 0.5988, 0.4566], ["O", 0.7421, 0.9585, 0.5778], ["O", 0.0412, 0.2194, 0.1942], ["O", 0.002, 0.4632, 0.2859], ["Ga", 0.365, 0.8697, 0.1575], ["O", 0.9083, 0.1218, 0.6058], ["Ga", 0.0414, 0.1949, 0.5735], ["Ga", 0.5524, 0.2752, 0.1064], ["Ga", 0.12, 0.1535, 0.0711], ["Ga", 0.0206, 0.5718, 0.4192], ["O", 0.3632, 0.4274, 0.0148], ["Ga", 0.5513, 0.4356, 0.4699], ["Ga", 0.8593, 0.5448, 0.8063], ["Ga", 0.6896, 0.8277, 0.5329], ["Ga", 0.9715, 0.0138, 0.6927], ["Ga", 0.1801, 0.6848, 0.5736], ["Ga", 0.4307, 0.1021, 0.7196], ["O", 0.6225, 0.3626, 0.3462], ["O", 0.725, 0.2132, 0.507], ["Ga", 0.8596, 0.4214, 0.3292], ["Ga", 0.7264, 0.0776, 0.1089], ["Ga", 0.2035, 0.1766, 0.3768], ["O", 0.5644, 0.6019, 0.2626], ["O", 0.9677, 0.8626, 0.6915], ["Ga", 0.4072, 0.8277, 0.4954], ["Ga", 0.241, 0.44, 0.4742], ["Al", 0.9532, 0.1469, 0.3028], ["O", 0.3591, 0.1826, 0.4194], ["O", 0.6724, 0.9627, 0.1974], ["O", 0.9308, 0.6342, 0.0937], ["Ga", 0.3394, 0.2904, 0.9318], ["O", 0.7806, 0.4847, 0.2085], ["Ga", 0.5595, 0.6832, 0.3996], ["O", 0.9356, 0.6865, 0.8064], ["Ga", 0.8516, 0.5007, 0.0732], ["O", 0.079, 0.823, 0.1196], ["Al", 0.0643, 0.368, 0.9395], ["O", 0.5448, 0.7756, 0.5468], ["O", 0.405, 0.7108, 0.3942], ["O", 0.2267, 0.3361, 0.3497], ["Ga", 0.179, 0.7877, 0.0059], ["Ga", 0.0402, 0.3709, 0.1739], ["O", 0.7851, 0.7161, 0.5906], ["Ga", 0.2351, 0.3119, 0.7215], ["Al", 0.4593, 0.0871, 0.4752], ["O", 0.9404, 0.3853, 0.0459], ["O", 0.3633, 0.02, 0.6058], ["O", 0.6792, 0.7921, 0.3743], ["O", 0.2017, 0.3563, 0.8657], ["Ga", 0.2638, 0.6762, 0.3168], ["O", 0.9169, 0.5445, 0.651], ["O", 0.4984, 0.2281, 0.972], ["Ga", 0.6148, 0.4131, 0.7511], ["Ga", 0.6997, 0.2075, 0.3414], ["O", 0.3425, 0.2151, 0.7838], ["O", 0.849, 0.2726, 0.3138], ["O", 0.5885, 0.4238, 0.0919], ["O", 0.6654, 0.2012, 0.1789], ["Ga", 0.5389, 0.9773, 0.2803], ["Al", 0.6327, 0.2343, 0.6166], ["O", 0.2241, 0.1011, 0.2348], ["O", 0.1794, 0.6271, 0.9744], ["O", 0.5003, 0.6448, 0.01], ["O", 0.2618, 0.8198, 0.569], ["O", 0.268, 0.1846, 0.0297], ["Ga", 0.5528, 0.6973, 0.1373], ["O", 0.8603, 0.5299, 0.4382], ["O", 0.2581, 0.8393, 0.2725], ["Ga", 0.2207, 0.9755, 0.5784], ["O", 0.4261, 0.2634, 0.1988], ["Ga", 0.6112, 0.1569, 0.8769], ["O", 0.8265, 0.0763, 0.3545], ["O", 0.1494, 0.5959, 0.7019], ["Ga", 0.4974, 0.4992, 0.9811], ["O", 0.7302, 0.5082, 0.7184], ["O", 0.434, 0.0148, 0.1675], ["O", 0.7857, 0.5704, 0.9475], ["Ga", 0.9261, 0.1005, 0.9644], ["O", 0.4477, 0.951, 0.4114], ["Ga", 0.7689, 0.5617, 0.5662], ["O", 0.3089, 0.8559, 0.0223], ["O", 0.0606, 0.0183, 0.0332], ["Ga", 0.631, 0.4699, 0.2329], ["O", 0.4116, 0.441, 0.4116], ["O", 0.0819, 0.4573, 0.5066], ["Ga", 0.0013, 0.7177, 0.2001], ["O", 0.051, 0.193, 0.421], ["O", 0.5054, 0.4435, 0.8424], ["O", 0.5806, 0.3718, 0.6027], ["O", 0.66, 0.2577, 0.7625], ["O", 0.8771, 0.0585, 0.1122], ["O", 0.8949, 0.8344, 0.2195], ["O", 0.0776, 0.3058, 0.6737], ["O", 0.9345, 0.0125, 0.8393], ["Ga", 0.9316, 0.7194, 0.6424], ["Ga", 0.8157, 0.7146, 0.0173], ["O", 0.7055, 0.7326, 0.1242], ["Ga", 0.9623, 0.852, 0.855], ["Ga", 0.0927, 0.6361, 0.8437], ["O", 0.108, 0.7978, 0.8683], ["Al", 0.9779, 0.9422, 0.1381], ["O", 0.0258, 0.0066, 0.268], ["O", 0.8702, 0.8475, 0.9766], ["O", 0.5313, 0.0472, 0.8142], ["Ga", 0.2504, 0.5215, 0.0691], ["O", 0.4986, 0.8192, 0.2117], ["O", 0.2934, 0.6008, 0.1897], ["Ga", 0.7976, 0.0746, 0.5037], ["Ga", 0.3824, 0.3132, 0.3364], ["Ga", 0.0524, 0.4664, 0.6598], ["O", 0.031, 0.2191, 0.9504], ["O", 0.1944, 0.0202, 0.4356], ["Ga", 0.1679, 0.9602, 0.297], ["O", 0.2914, 0.3863, 0.6063], ["O", 0.5205, 0.1476, 0.596]]}, "structure_after_r2scan": {"lattice_angstrom": [[12.318, 0.044, 0.183], [0.044, 11.78, -0.183], [0.183, -0.183, 11.715]], "sites_fractional": [["Ga", 0.7505, 0.8389, 0.2451], ["O", 0.1059, 0.0599, 0.6452], ["O", 0.0401, 0.4842, 0.8517], ["O", 0.1546, 0.4131, 0.0803], ["O", 0.614, 0.5769, 0.4884], ["O", 0.0764, 0.6526, 0.3062], ["O", 0.7128, 0.1036, 0.9488], ["Ga", 0.3559, 0.1314, 0.1409], ["O", 0.5733, 0.1169, 0.3501], ["O", 0.0288, 0.698, 0.5203], ["O", 0.2321, 0.5923, 0.4516], ["O", 0.7598, 0.96, 0.5865], ["O", 0.0504, 0.219, 0.1989], ["O", 0.9896, 0.4497, 0.3007], ["Ga", 0.3691, 0.8641, 0.1519], ["O", 0.909, 0.1254, 0.6112], ["Ga", 0.0405, 0.1963, 0.5789], ["Ga", 0.554, 0.2698, 0.1033], ["Ga", 0.1375, 0.1456, 0.0808], ["Ga", 0.011, 0.5652, 0.4171], ["O", 0.3705, 0.4248, 0.0163], ["Ga", 0.5526, 0.4369, 0.4618], ["Ga", 0.8196, 0.58, 0.8099], ["Ga", 0.6852, 0.8409, 0.5391], ["Ga", 0.9653, 0.0086, 0.6916], ["Ga", 0.1716, 0.6832, 0.5699], ["Ga", 0.4212, 0.0896, 0.7082], ["O", 0.6505, 0.3739, 0.3478], ["O", 0.717, 0.2049, 0.5032], ["Ga", 0.8445, 0.4173, 0.3316], ["Ga", 0.7335, 0.078, 0.0957], ["Ga", 0.1968, 0.1699, 0.367], ["O", 0.5751, 0.6093, 0.2628], ["O", 0.9694, 0.8529, 0.7], ["Ga", 0.4078, 0.8513, 0.5134], ["Ga", 0.2165, 0.4356, 0.4753], ["Al", 0.9535, 0.1457, 0.3002], ["O", 0.3493, 0.1794, 0.4066], ["O", 0.6797, 0.9652, 0.1914], ["O", 0.9316, 0.6387, 0.0831], ["Ga", 0.3456, 0.2875, 0.9275], ["O", 0.7868, 0.4881, 0.2052], ["Ga", 0.5563, 0.6965, 0.4029], ["O", 0.8387, 0.7326, 0.8558], ["Ga", 0.862, 0.498, 0.0669], ["O", 0.0854, 0.8265, 0.1414], ["Al", 0.0832, 0.37, 0.9467], ["O", 0.5443, 0.7973, 0.5563], ["O", 0.4082, 0.7208, 0.4132], ["O", 0.221, 0.3362, 0.344], ["Ga", 0.1741, 0.7911, 0.0142], ["Ga", 0.0458, 0.3716, 0.1802], ["O", 0.7788, 0.7224, 0.5867], ["Ga", 0.2341, 0.3091, 0.7192], ["Al", 0.4608, 0.0984, 0.4477], ["O", 0.9583, 0.3854, 0.0492], ["O", 0.3531, 0.991, 0.6066], ["O", 0.6752, 0.8026, 0.3776], ["O", 0.2165, 0.3606, 0.8678], ["Ga", 0.2883, 0.6766, 0.3267], ["O", 0.9257, 0.5797, 0.6929], ["O", 0.4946, 0.2242, 0.9674], ["Ga", 0.6147, 0.4094, 0.7444], ["Ga", 0.7048, 0.2037, 0.3337], ["O", 0.3398, 0.2091, 0.7739], ["O", 0.8491, 0.2657, 0.3103], ["O", 0.5868, 0.4208, 0.0922], ["O", 0.672, 0.2064, 0.1699], ["Ga", 0.5423, 0.9742, 0.2659], ["Al", 0.6171, 0.2267, 0.6079], ["O", 0.2254, 0.0911, 0.2192], ["O", 0.2054, 0.631, 0.9846], ["O", 0.5107, 0.6454, 0.0069], ["O", 0.2464, 0.8163, 0.5613], ["O", 0.2763, 0.1814, 0.024], ["Ga", 0.5678, 0.6983, 0.133], ["O", 0.8515, 0.5224, 0.4537], ["O", 0.2661, 0.8317, 0.2719], ["Ga", 0.2095, 0.9701, 0.5687], ["O", 0.4283, 0.2579, 0.196], ["Ga", 0.5983, 0.1439, 0.8682], ["O", 0.8309, 0.069, 0.3532], ["O", 0.1563, 0.5978, 0.7011], ["Ga", 0.501, 0.4964, 0.9826], ["O", 0.7224, 0.5135, 0.7065], ["O", 0.4395, 0.0096, 0.1559], ["O", 0.7769, 0.5391, 0.951], ["Ga", 0.9595, 0.1026, 0.9691], ["O", 0.4532, 0.9553, 0.4025], ["Ga", 0.7452, 0.5712, 0.5589], ["O", 0.2979, 0.8666, 0.0226], ["O", 0.07, 0.0131, 0.0347], ["Ga", 0.6401, 0.474, 0.2271], ["O", 0.4239, 0.4411, 0.3975], ["O", 0.069, 0.463, 0.5211], ["Ga", 0.9951, 0.7159, 0.2039], ["O", 0.0507, 0.1934, 0.4233], ["O", 0.5069, 0.4446, 0.8378], ["O", 0.576, 0.3695, 0.5948], ["O", 0.6468, 0.2494, 0.7539], ["O", 0.8823, 0.0762, 0.1091], ["O", 0.8959, 0.8351, 0.2372], ["O", 0.0777, 0.3084, 0.6832], ["O", 0.9346, 0.0125, 0.8438], ["Ga", 0.9218, 0.7257, 0.6266], ["Ga", 0.8243, 0.7289, 0.0156], ["O", 0.7137, 0.7388, 0.1225], ["Ga", 0.9506, 0.8501, 0.8664], ["Ga", 0.1225, 0.6182, 0.8569], ["O", 0.084, 0.7722, 0.8861], ["Al", 0.9722, 0.9397, 0.1354], ["O", 0.0256, 0.0085, 0.2645], ["O", 0.8992, 0.8669, 0.0178], ["O", 0.5216, 0.0361, 0.7972], ["Ga", 0.2634, 0.5205, 0.0796], ["O", 0.5001, 0.8184, 0.207], ["O", 0.3174, 0.5951, 0.1992], ["Ga", 0.8053, 0.0778, 0.5058], ["Ga", 0.3726, 0.3161, 0.3322], ["Ga", 0.0476, 0.4752, 0.6812], ["O", 0.0585, 0.2181, 0.9526], ["O", 0.191, 0.0148, 0.4233], ["Ga", 0.1609, 0.9451, 0.2813], ["O", 0.2828, 0.3675, 0.5895], ["O", 0.5047, 0.1439, 0.5819]]}, "run_times": ["r²SCAN and HSE06 on the channel's crystal in our DFT code (4 atoms): 11 s on 16 vCPUs (Intel Xeon).", "melt, quench and vibrations of the glass with PET-MAD, 6 runs (125 atoms): 2,692 to 2,818 s each on 4 vCPUs (AMD EPYC).", "r²SCAN relaxation of the glass in our DFT code, 6 runs (125 atoms): 127 to 565 s each on 16 vCPUs (AMD EPYC, Intel Xeon).", "levels of the glass in our DFT code, once with HSE06 and twice with dielectric-dependent PBE0, 6 runs (125 atoms): 370 to 1,237 s each on 16 vCPUs (AMD EPYC, Intel Xeon).", "melt and quench of the insulator on the channel with PET-MAD, 10 runs (307 atoms): 1,261 to 2,136 s each on 16 vCPUs (AMD EPYC).", "r²SCAN relaxation of the stack in our DFT code, 10 runs (397 atoms): 317 to 622 s each on 16 vCPUs (AMD EPYC, Intel Xeon)."]}